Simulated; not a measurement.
{"series": "recombinative desorption, as the strain changes (reaction: Cl* + H* → HCl(g); crystal: Si₀.₂₅Ge₀.₇₅; face: (001)-2×1; cover of the other sites: none; at neighbouring atoms of two dimers in one row (Si–Cl and Si–H))", "what_changes": "the strain", "about": "These values are gathered from the members' own records, and the series may have further members that aren't given here. A pair of members is compared in the methods that have both. The methods disagree on it if two put it in opposite orders, each by more than any stated margin, and it's otherwise too close to tell if one is within that margin. Signs are counted likewise. A percentage is null where the mean size is within the margin. Agreement between methods doesn't show that they're right.", "quantities": [{"quantity": "the barrier from the lowest earlier minimum on the surface to the saddle, in eV", "methods_and_checks": ["Plane-wave PAW DFT on slabs in the DFT code, with no zero-point terms. A learned potential proposed the structures, r²SCAN+rVV10 converged them, and any other method is a single point on those. This sort of step missed our check against measurements. Against 6 measured barriers to the desorption of H₂ from Si, Ge and diamond, and of HCl and HBr from Ge, with zero-point terms added and the lowest of our mechanisms for each, r²SCAN+rVV10 was off by 0.33 eV on average (15% of their mean size), and too high in 4. On the same structures the error was 0.34 eV (15%) in HSE06-D3(BJ), 0.43 eV (19%) in rev-vdW-DF2, 0.49 eV (21%) in RPBE. Of 8 differences over 0.3 eV between those cases, r²SCAN+rVV10 had the right sign in 8, and was off by 0.63 eV (39%) on average. Most of the references rest on desorption peaks with an assumed prefactor, and are uncertain by about 15%. The largest misses, on diamond, are each for one mechanism. RPBE has no dispersion term, so can put a state that dispersion binds, as it does a large adsorbed molecule, far too high. The methods' agreement is therefore also counted without it."], "members": [{"member": "that of growth on Si", "note": "Its own record lists a doubt. Its saddle is very loose, or another motion's.", "r²SCAN+rVV10": 2.32, "HSE06-D3(BJ)": 2.2, "rev-vdW-DF2": 2.09, "RPBE": 2.06}, {"member": "none", "note": "Its own record lists a doubt. Its saddle is very loose, or another motion's.", "r²SCAN+rVV10": 2.39, "HSE06-D3(BJ)": 2.27, "rev-vdW-DF2": 2.16, "RPBE": 2.13}], "agreement": {"margin": 0.03, "all methods but RPBE": {"on_each_member's_sign": {"agree": 2, "disagree": 0}, "on_each_pair's_order": {"agree": 1, "disagree": 0}}, "all methods": {"on_each_member's_sign": {"agree": 2, "disagree": 0}, "on_each_pair's_order": {"agree": 1, "disagree": 0}}, "HSE06-D3(BJ) against r²SCAN+rVV10": {"on_each_member's_sign": {"agree": 2, "disagree": 0}, "on_each_pair's_order": {"agree": 1, "disagree": 0}, "mean_difference": -0.12, "mean_absolute_difference_as_percent_of_the_mean_size": 5.1, "mean_absolute_difference_in_changes_between_members_as_percent_of_their_mean_size": 0.0}, "rev-vdW-DF2 against r²SCAN+rVV10": {"on_each_member's_sign": {"agree": 2, "disagree": 0}, "on_each_pair's_order": {"agree": 1, "disagree": 0}, "mean_difference": -0.23, "mean_absolute_difference_as_percent_of_the_mean_size": 9.8, "mean_absolute_difference_in_changes_between_members_as_percent_of_their_mean_size": 0.0}, "RPBE against r²SCAN+rVV10": {"on_each_member's_sign": {"agree": 2, "disagree": 0}, "on_each_pair's_order": {"agree": 1, "disagree": 0}, "mean_difference": -0.26, "mean_absolute_difference_as_percent_of_the_mean_size": 11.0, "mean_absolute_difference_in_changes_between_members_as_percent_of_their_mean_size": 0.0}}}, {"quantity": "the largest rise on the whole way from the reactants to the products, any desorption included, in eV", "methods_and_checks": ["Plane-wave PAW DFT on slabs in the DFT code, with no zero-point terms. A learned potential proposed the structures, r²SCAN+rVV10 converged them, and any other method is a single point on those. This sort of step missed our check against measurements. Against 6 measured barriers to the desorption of H₂ from Si, Ge and diamond, and of HCl and HBr from Ge, with zero-point terms added and the lowest of our mechanisms for each, r²SCAN+rVV10 was off by 0.33 eV on average (15% of their mean size), and too high in 4. On the same structures the error was 0.34 eV (15%) in HSE06-D3(BJ), 0.43 eV (19%) in rev-vdW-DF2, 0.49 eV (21%) in RPBE. Of 8 differences over 0.3 eV between those cases, r²SCAN+rVV10 had the right sign in 8, and was off by 0.63 eV (39%) on average. Most of the references rest on desorption peaks with an assumed prefactor, and are uncertain by about 15%. The largest misses, on diamond, are each for one mechanism. RPBE has no dispersion term, so can put a state that dispersion binds, as it does a large adsorbed molecule, far too high. The methods' agreement is therefore also counted without it."], "members": [{"member": "that of growth on Si", "note": "Its own record lists a doubt.", "r²SCAN+rVV10": 2.65, "HSE06-D3(BJ)": 2.55, "rev-vdW-DF2": 2.36, "RPBE": 2.06}, {"member": "none", "note": "Its own record lists a doubt.", "r²SCAN+rVV10": 2.7, "HSE06-D3(BJ)": 2.59, "rev-vdW-DF2": 2.41, "RPBE": 2.13}], "agreement": {"margin": 0.03, "all methods but RPBE": {"on_each_member's_sign": {"agree": 2, "disagree": 0}, "on_each_pair's_order": {"agree": 1, "disagree": 0}}, "all methods": {"on_each_member's_sign": {"agree": 2, "disagree": 0}, "on_each_pair's_order": {"agree": 1, "disagree": 0}}, "HSE06-D3(BJ) against r²SCAN+rVV10": {"on_each_member's_sign": {"agree": 2, "disagree": 0}, "on_each_pair's_order": {"agree": 1, "disagree": 0}, "mean_difference": -0.105, "mean_absolute_difference_as_percent_of_the_mean_size": 3.9, "mean_absolute_difference_in_changes_between_members_as_percent_of_their_mean_size": 20.0}, "rev-vdW-DF2 against r²SCAN+rVV10": {"on_each_member's_sign": {"agree": 2, "disagree": 0}, "on_each_pair's_order": {"agree": 1, "disagree": 0}, "mean_difference": -0.29, "mean_absolute_difference_as_percent_of_the_mean_size": 10.8, "mean_absolute_difference_in_changes_between_members_as_percent_of_their_mean_size": 0.0}, "RPBE against r²SCAN+rVV10": {"on_each_member's_sign": {"agree": 2, "disagree": 0}, "on_each_pair's_order": {"agree": 1, "disagree": 0}, "mean_difference": -0.58, "mean_absolute_difference_as_percent_of_the_mean_size": 21.7, "mean_absolute_difference_in_changes_between_members_as_percent_of_their_mean_size": 40.0}}}, {"quantity": "the reaction energy, in eV", "methods_and_checks": ["Plane-wave PAW DFT on slabs in the DFT code, with no zero-point terms. A learned potential proposed the structures, r²SCAN+rVV10 converged them, and any other method is a single point on those. This sort of step missed our check against measurements. Against 6 measured barriers to the desorption of H₂ from Si, Ge and diamond, and of HCl and HBr from Ge, with zero-point terms added and the lowest of our mechanisms for each, r²SCAN+rVV10 was off by 0.33 eV on average (15% of their mean size), and too high in 4. On the same structures the error was 0.34 eV (15%) in HSE06-D3(BJ), 0.43 eV (19%) in rev-vdW-DF2, 0.49 eV (21%) in RPBE. Of 8 differences over 0.3 eV between those cases, r²SCAN+rVV10 had the right sign in 8, and was off by 0.63 eV (39%) on average. Most of the references rest on desorption peaks with an assumed prefactor, and are uncertain by about 15%. The largest misses, on diamond, are each for one mechanism. RPBE has no dispersion term, so can put a state that dispersion binds, as it does a large adsorbed molecule, far too high. The methods' agreement is therefore also counted without it."], "members": [{"member": "that of growth on Si", "note": "Its own record lists a doubt.", "r²SCAN+rVV10": 2.65, "HSE06-D3(BJ)": 2.55, "rev-vdW-DF2": 2.36, "RPBE": 2.0}, {"member": "none", "note": "Its own record lists a doubt.", "r²SCAN+rVV10": 2.7, "HSE06-D3(BJ)": 2.59, "rev-vdW-DF2": 2.41, "RPBE": 2.08}], "agreement": {"margin": 0.03, "all methods but RPBE": {"on_each_member's_sign": {"agree": 2, "disagree": 0}, "on_each_pair's_order": {"agree": 1, "disagree": 0}}, "all methods": {"on_each_member's_sign": {"agree": 2, "disagree": 0}, "on_each_pair's_order": {"agree": 1, "disagree": 0}}, "HSE06-D3(BJ) against r²SCAN+rVV10": {"on_each_member's_sign": {"agree": 2, "disagree": 0}, "on_each_pair's_order": {"agree": 1, "disagree": 0}, "mean_difference": -0.105, "mean_absolute_difference_as_percent_of_the_mean_size": 3.9, "mean_absolute_difference_in_changes_between_members_as_percent_of_their_mean_size": 20.0}, "rev-vdW-DF2 against r²SCAN+rVV10": {"on_each_member's_sign": {"agree": 2, "disagree": 0}, "on_each_pair's_order": {"agree": 1, "disagree": 0}, "mean_difference": -0.29, "mean_absolute_difference_as_percent_of_the_mean_size": 10.8, "mean_absolute_difference_in_changes_between_members_as_percent_of_their_mean_size": 0.0}, "RPBE against r²SCAN+rVV10": {"on_each_member's_sign": {"agree": 2, "disagree": 0}, "on_each_pair's_order": {"agree": 1, "disagree": 0}, "mean_difference": -0.635, "mean_absolute_difference_as_percent_of_the_mean_size": 23.7, "mean_absolute_difference_in_changes_between_members_as_percent_of_their_mean_size": 60.0}}}]}